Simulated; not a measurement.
{"formula": "CuSnH2F8", "space_group": "P-1", "property": "relaxed structure and formation energy", "method": {"name": "r²SCAN+rVV10", "program": "dft", "known_error": "On molecular and organic crystals with hydrogen in our tests, none with a Hubbard U, it put 14 formation energies 0.1 eV per atom below their measured enthalpies, and made volumes 5% too small, on average. Its competing phases and elements may have used any of our builds. Put on one zero, their energies agreed within 0.13 meV per atom in nine of ten, but about one magnetic run in fifty ended in another state."}, "notes": ["A learned potential took the relaxation's first steps, and DFT finished it. No distortion of lower symmetry was looked for, except any that an order of spins or orbitals brings, so the crystal may be unstable against one.", "The values with spin–orbit coupling rest on a further run, with no atom moved and the spins started along c. All the others leave it out.", "The hull is built from a list of measured and predicted phases of these elements, in the same method. Most of those were relaxed by a learned potential and then loosely by DFT, which in a few left the potential's cell as it was.", "In our tests the cohesive energies of 22 transition metals missed by 0.4 eV per atom on average, and a compound carries its elements' errors in proportion.", "A label such as F1 counts that element's sites, in the structure's order.", "Through its 6 F, Cu shares edges with 2 Sn. Through its 6 F, Sn shares edges with 2 Cu.", "Our list of phases has no other structure of this formula, so none was compared.", "Without a U, the gap in r²SCAN+rVV10 of a compound with moments on an open d shell can be several times too narrow.", "r²SCAN+rVV10 can choose the wrong magnetic order, or give one to a crystal that really has none."], "caution": "Some of these results are doubtful; see the notes after them.", "structure": {"cell": {"a": 4.57, "b": 4.637, "c": 6.484, "alpha": 98.43, "beta": 90.54, "gamma": 99.47}, "sites": [["Cu", "1a", 0, 0, 0], ["Sn", "1b", 0, 0, 0.5], ["H", "2i", 0.2585, 0.55, 0.851], ["F", "2i", 0.195, 0.1773, 0.2552], ["F", "2i", 0.2215, 0.2703, 0.7469], ["F", "2i", 0.2842, 0.7274, 0.9633], ["F", "2i", 0.2788, 0.7375, 0.5046]], "relaxed_in": "r²SCAN+rVV10", "before_relaxation": {"source": "a calculated one from the Alexandria database", "space_group": "P-1", "cell": {"a": 4.806, "b": 4.866, "c": 6.703, "alpha": 101.82, "beta": 90.58, "gamma": 99.45}, "sites": [["Cu", "1a", 0, 0, 0], ["Sn", "1b", 0, 0, 0.5], ["H", "2i", 0.2396, 0.5427, 0.8436], ["F", "2i", 0.1863, 0.1617, 0.2614], ["F", "2i", 0.2224, 0.282, 0.7458], ["F", "2i", 0.2672, 0.735, 0.9521], ["F", "2i", 0.2702, 0.7475, 0.4975]]}}, "values": {"formation_energy_eV_per_atom": -2.098, "energy_above_hull_meV_per_atom": 69, "cohesive_energy_eV_per_atom": 3.71, "band_gap_eV": 1.7, "gap_is_direct": false, "least_direct_gap_eV": 1.75, "density_g_per_cm3": 4.17, "volume_Å3_per_atom": 11.17, "magnetic_order": "ferromagnetic", "kind_of_order_is_decided_in_this_method": false, "net_moment_μB_per_formula_unit": 1.0, "formation_energy_with_spin_orbit_eV_per_atom": -2.096, "band_gap_with_spin_orbit_eV": 1.69, "dimensions_of_bonding": 1, "is_polar": false, "nearest_neighbours_Å": {"H–F": 1.01, "Cu–F": 1.88, "Sn–F": 1.9}, "neighbours": {"Cu": "6 F (2 at 1.88, 2 at 1.95 and 2 at 2.35 Å) [CuF₆ octahedron, uneven bonds, angles 74 to 106°]", "Sn": "6 F (2 at 1.90, 2 at 2.03 and 2 at 2.04 Å) [SnF₆ octahedron, angles 78 to 102°]", "H": "1 F at 1.01 Å, facing 1 F at 1.35 Å (F–H···F 164°)", "F1": "1 Cu at 1.88 Å and 1 Sn at 2.04 Å (Cu–F–Sn 112°)", "F2": "1 H at 1.35 Å (bonded to another atom), 1 Sn at 2.03 Å and 1 Cu at 2.35 Å (Sn–F–Cu 95°)", "F3": "1 H at 1.01 Å and 1 Cu at 1.95 Å", "F4": "1 Sn at 1.90 Å"}, "shortest_distances_of_other_pairs_Å": {"Cu–Sn": 3.24}, "lowest_mixture_of_other_formulas": [{"formula": "CuSnF6", "space_group": "P-1", "share_of_atoms": 0.667, "formation_energy_eV_per_atom": -2.411, "structure_is_from": "the Materials Project"}, {"formula": "HF", "space_group": "Cmc2_1", "share_of_atoms": 0.333, "formation_energy_eV_per_atom": -1.678, "structure_is_from": "our own calculations"}], "energy_above_that_mixture_meV_per_atom": 69}, "notes_on_the_results": {"notes": ["Another state ties with parallel spins, which are shown by convention.", "The lowest orders that were compared lie within 1 meV per magnetic atom of each other, so in this method the crystal would order only below about 10 K, if at all, unless other pairs of spins couple more strongly.", "The strongest bonds, judged by their lengths, form chains, and the shortest contact between those is H–F at 1.35 Å. Between atoms other than H it is F–F at 2.34 Å.", "The formation energy is relative to fcc Cu, grey Sn, H₂ molecules and F₂ molecules.", "The magnetic order is undecided, since the lowest states are too close to rank with confidence.", "The band gap is indirect, from Γ to the zone-boundary point k = (0, 0, 0.5). Both edges of the gap belong to the minority spin. The least direct gap within one spin lies at the zone-boundary point k = (0, 0, 0.5). Here k is in the reciprocal axes of the conventional cell."]}, "run_times": {"relaxation_and_ground_state": ["The learned potential PET-MAD, first guess at the structure, which DFT may not use (12 atoms): 17 s on 4 vCPUs (AMD EPYC).", "r²SCAN+rVV10 single point, 12 runs (spin-polarised): from 3 s (12 atoms, 75 k-points, light settings) to 21 s (12 atoms, 80 k-points, light settings) on 16 vCPUs, summing to 98 s.", "r²SCAN+rVV10 single point (12 atoms, 75 k-points, light settings): 10 s on 4 vCPUs (Intel Xeon).", "r²SCAN+rVV10 relaxation, 3 runs (spin-polarised): from 11 s (12 atoms, 75 k-points, 12 steps) to 23 s (24 atoms, 144 k-points, 2 steps) on 16 vCPUs, summing to 56 s.", "r²SCAN+rVV10 single point with band energies, 4 runs (12 atoms, spin-polarised): from 10 s (288 k-points, bands at 261 k-points) to 16 s (288 k-points, bands at 68 k-points) on 16 vCPUs, summing to 48 s.", "r²SCAN+rVV10+SOC single point with band energies (12 atoms, 60 k-points, bands at 20 k-points): 13 s on 16 vCPUs (Intel Xeon).", "Together these used 59 vCPU-minutes."]}}